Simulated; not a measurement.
{"series": "CO* → C* + O* on CoSi(100)", "what_changes": "the layer that covers the face", "about": "These values are gathered from the members' own records, and the series may have further members that aren't given here. A pair of members is compared in the methods that have both. The methods disagree on it if two put it in opposite orders, each by more than any stated margin, and it's otherwise too close to tell if one is within that margin. Signs are counted likewise. A percentage is null where the mean size is within the margin. Agreement between methods doesn't show that they're right.", "quantities": [{"quantity": "the top above the free molecule, in eV", "methods_and_checks": ["Plane-wave PAW DFT. rev-vdW-DF2 made the structures and vibrations, from starts that learned potentials proposed, and r²SCAN+rVV10, optB88-vdW and RPBE are single points on those structures. optB88-vdW is close kin to rev-vdW-DF2, so their agreement shows little. RPBE has no dispersion, so it binds large fragments too weakly, to the slab and to each other. A star marks what is adsorbed. Energies are electronic, with no zero-point energy unless they say so. PET-MAD ran with D3 dispersion. A covered cell keeps its whole layer, and no barrier to getting through that is counted. Against 15 barriers of small molecules on Ru, Rh, Ir and NiAl, derived from measurements (three are those of functionals that match molecular beams, one of them RPBE), the mean absolute error was 0.41 eV (46% of the mean size) in rev-vdW-DF2, 0.50 (55%) in r²SCAN+rVV10, 0.35 (39%) in optB88-vdW and 0.16 (18%) in RPBE. On average rev-vdW-DF2 put the 7 from the gas 0.56 eV (77%) too low, the 5 splittings on the surface 0.29 eV (31%) too low and the 3 recombinations 0.28 eV (22%) too high. In rev-vdW-DF2, 29 differences between them of over 0.2 eV (0.87 on average) were 58% off, and 86% had the right sign. So rev-vdW-DF2 missed our pass mark (0.2 eV and 25%, with differences under 50% off and 85% right in sign). RPBE met it. Trends between faces are barely tested. No measured case had a halogen, a precursor or a large ligand, or was on Mo or a silicide. That check is of clean faces. Among spectators only two values were checked, water's binding among O on Ru and CO's barrier to burning among O on Rh (with 0.44 of a layer, against the measured 0.5), and the mean absolute error was 0.18 eV (20% of the mean size) in rev-vdW-DF2, 0.33 (37%) in r²SCAN+rVV10, 0.18 (21%) in optB88-vdW and 0.27 (30%) in RPBE. These are too few for a pass."], "members": [{"member": "none", "rev-vdW-DF2": 0.65, "r²SCAN+rVV10": 0.58, "optB88-vdW": 0.74, "RPBE": 1.31}, {"member": "CO*, 4 in the cell, or 3.4 a nm²", "note": "Its own record lists doubts.", "rev-vdW-DF2": 0.57, "r²SCAN+rVV10": 0.48, "optB88-vdW": 0.67, "RPBE": 1.26}], "agreement": {"margin": 0.05, "all methods but RPBE": {"on_each_member's_sign": {"agree": 2, "disagree": 0}, "on_each_pair's_order": {"agree": 1, "disagree": 0}}, "all methods": {"on_each_member's_sign": {"agree": 2, "disagree": 0}, "on_each_pair's_order": {"agree": 0, "disagree": 0, "too_close_to_tell": 1}}, "r²SCAN+rVV10 against rev-vdW-DF2": {"on_each_member's_sign": {"agree": 2, "disagree": 0}, "on_each_pair's_order": {"agree": 1, "disagree": 0}, "mean_difference": -0.08, "mean_absolute_difference_as_percent_of_the_mean_size": 13.1, "mean_absolute_difference_in_changes_between_members_as_percent_of_their_mean_size": 25.0}, "optB88-vdW against rev-vdW-DF2": {"on_each_member's_sign": {"agree": 2, "disagree": 0}, "on_each_pair's_order": {"agree": 1, "disagree": 0}, "mean_difference": 0.095, "mean_absolute_difference_as_percent_of_the_mean_size": 15.6, "mean_absolute_difference_in_changes_between_members_as_percent_of_their_mean_size": 12.5}, "RPBE against rev-vdW-DF2": {"on_each_member's_sign": {"agree": 2, "disagree": 0}, "on_each_pair's_order": {"agree": 0, "disagree": 0, "too_close_to_tell": 1}, "mean_difference": 0.675, "mean_absolute_difference_as_percent_of_the_mean_size": 110.7, "mean_absolute_difference_in_changes_between_members_as_percent_of_their_mean_size": 37.5}}}]}